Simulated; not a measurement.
{"formula": "LuAgSn", "space_group": "P6_3mc", "property": "Mössbauer parameters", "of": {"nucleus": "119Sn"}, "method": {"name": "r²SCAN", "program": "dft", "known_error": "In our tests its isomer shifts missed 27 measured ones by 0.12 mm/s on average, and its splittings were typically a quarter off, and too large for tin(II)."}, "notes": ["The parameters are for atoms at rest. Velocities are for the γ ray of 23.87 keV. The splitting has the sign of eQVzz, for the excited level's tabulated quadrupole moment Q of −132 mb (Stone, IAEA, INDC(NDS)-0833, 2021).", "The isomer shift is against CaSnO₃ or SnO₂, from the density at the nucleus by a straight line that is fitted to the measured shifts of 27 sites. How well it ranks similar crystals hasn't been tested.", "Spin–orbit coupling is left out, which can move the gradients at and beside Lu and Sn. In our tests it moved some heavy elements' by next to nothing, and Bi's in Bi₂Se₃ by over half."], "values": {"sites": {"Sn": {"isomer_shift_mm_per_s": 1.65, "quadrupole_splitting_mm_per_s": -0.43, "Vzz_1e21_V_per_m2": 5.15, "asymmetry": 0, "Vzz_axis": "along c (towards a neighbouring Ag)"}}}, "structure": {"cell": {"a": 4.654, "c": 7.287}, "sites": [["Lu", "2a", 0, 0, 0], ["Ag", "2b", "1/3", "2/3", 0.178], ["Sn", "2b", "1/3", "2/3", 0.7788]], "relaxed_in": "r²SCAN", "starting_structure": "a calculated one from the Materials Project"}, "ground_state": {"method": "r²SCAN", "program": "dft", "energy_above_hull_meV_per_atom": 0, "magnetic_order": "none"}, "notes_on_the_results": {"notes": ["By Löwdin's projections, Sn's valence shell holds 1.36 s and 3.39 p electrons, of which the p orbital along the axis of Vzz holds 1.08 electrons, and the two across it 1.15 each on average. These counts move charge from anions to cations, so they compare only between sites with like neighbours, and to about 0.03 electron. In our tests an imbalance of under 0.2 electron followed the gradient poorly. In a few test crystals an s electron was worth about +3.6 mm/s of shift, and a p electron −0.4."]}, "run_times": {"this_property": ["r²SCAN single point with electric field gradients, 2 runs (6 atoms): 31 s (1,764 k-points) and 52 s (3,300 k-points) on 4 vCPUs (AMD EPYC).", "r²SCAN single point (6 atoms, 847 k-points): 26 s on 4 vCPUs (AMD EPYC).", "Together these used 7.3 vCPU-minutes."]}}